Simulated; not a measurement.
{"formula": "HfSiSe", "space_group": "P4/nmm", "property": "vacancy", "of": {"defect": "Si vacancy", "charge": 0}, "method": {"name": "r²SCAN supercell, relaxed in a fixed cell", "program": "dft", "known_error": "In 25 pure metals the vacancy's energy was 0.3 eV from the measured one on average and up to 1.1 eV off; no alloy or metallic compound was checked, and of magnetic compounds only two oxides, whose O vacancies were 0.3 and 0.9 eV too high."}, "notes": ["It is in a supercell of 48 atoms that repeats every 10.0 Å.", "Its cell was run without spin, so no moment was looked for.", "In the compound the chemical potential of Si is at most its element's, and wherever it is lower, the vacancy costs less by as much.", "The values leave out spin–orbit coupling."], "caution": "The crystal's structure or ground state is in some doubt; see the notes after the results.", "structure": {"origin_choice": 2, "cell": {"a": 3.528, "c": 9.292}, "sites": [["Hf", "2c", 0.25, 0.25, 0.2292], ["Si", "2a", 0.75, 0.25, 0], ["Se", "2c", 0.25, 0.25, 0.6479]], "relaxed_in": "r²SCAN", "starting_structure": "a measured one from the Crystallography Open Database"}, "values": {"formation_energy_with_its_atom_put_in_its_element_eV": 2.16, "the_same_with_no_atom_moved_eV": 2.38, "element_as": "Si (space group Fd-3m)", "change_of_net_moment_muB": null}, "ground_state": {"method": "r²SCAN", "program": "dft", "energy_above_hull_meV_per_atom": 0, "magnetic_order": "none"}, "notes_on_the_results": {"notes": ["Relaxing moves the nearest atoms: 4 Si by 0.04 Å inwards; 4 Hf by 0.04 Å outwards.", "A learned potential (PET-OMat) gave DFT its first guess, and found no other low minimum by pushing the atoms around this vacancy.", "The remaining notes are on the crystal's structure and ground state.", "Its volume ends 6% larger and its cell's c ends 12% longer than in the measured structure from which it began, which is beyond the usual error."]}, "run_times": {"this_property": ["The learned potential PET-OMat, relaxations of a supercell with a vacancy (47 atoms, 1 defect position): 22 s on 16 vCPUs (AMD EPYC).", "r²SCAN relaxation in a fixed cell, 2 runs (16 k-points): 22 s (47 atoms, 5 steps) and 22 s (48 atoms, 4 steps) on 16 vCPUs (AMD EPYC).", "r²SCAN single point, 3 runs: from 7 s (6 atoms, 128 k-points) to 46 s (47 atoms, 16 k-points) on 4 vCPUs (AMD EPYC), summing to 71 s.", "r²SCAN single point (47 atoms, 144 k-points): 81 s on 16 vCPUs (AMD EPYC).", "Together these used 44 vCPU-minutes.", "Its runs, timed or not, include those on the perfect crystal, but not any shared ones behind its element's energy."]}}